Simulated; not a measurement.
{"fragment": "CoH(PF3)4", "formula": "CoP4HF12", "covered_by": "Cl*, 10 in the cell, or 6.4 a nm²", "face": "CoSi(100)", "about": "Part of a network of reactions for the thermal atomic layer deposition of CoSi on itself. The slab was cut from the crystal at rev-vdW-DF2's lattice (a = 4.419 Å), and is 7.5 Å thick, with its lowest 50% of atoms held and Co and Si outermost. In rev-vdW-DF2 it had the lowest surface energy, by only 1 to 3%, of 29 endings of 6 low-index faces that aren't polar, each in its smallest cell, at chemical potentials midway between those of the film's equilibria with its two neighbouring solids. In rev-vdW-DF2's tests of this slab with Cl, CO and an adatom, a finer k-mesh than the energies' moved an energy of adsorption by up to 0.008 eV (0.5%), a wider cell (where the site was the same) by 0.005 eV (0.3%), and more held layers by 0.01 eV (0.7%), where the percentages are of those energies' mean size. The clean slab has no moment in rev-vdW-DF2, but r²SCAN+rVV10 has a magnetic state that is 20 meV an atom lower, which isn't used.", "method": "Plane-wave PAW DFT in our DFT code. rev-vdW-DF2 made the structures and vibrations, from starts that learned potentials proposed, and r²SCAN+rVV10, optB88-vdW and RPBE are single points on those structures. optB88-vdW is close kin to rev-vdW-DF2, so their agreement shows little. RPBE has no dispersion, so it binds large fragments too weakly, to the slab and to each other. A star marks what is adsorbed. Energies are electronic, with no zero-point energy unless they say so. PET-MAD ran with D3 dispersion. The slab is Co64Si64, with its lowest 64 atoms held, in a cell of 1.56 nm² by 30 Å, with a dipole correction. Its k-mesh is 2×2 shifted for structures and 2×2 shifted for energies, which are extrapolated from a Gaussian smearing of 0.2 eV. Each energy had a search for lower electronic states. rev-vdW-DF2's also tested for a magnet, and the other methods have spin only where it found one. In a bond or a structure the slab's atoms are marked (s) and the layer's (l), and z is from the slab's highest atom under the layer alone. Atoms count as bonded within 1.22 times the sum of their covalent radii plus 0.1 Å, and hollows of different stacking aren't told apart. Wavenumbers are with the slab held still, so by the reduced mass the stretch of a bond to one of its atoms is too low, by up to about half where that atom is much the lighter. The layer is held still too, so the stretch of a heavy atom's bond to one of its light atoms can be several times too low. The layer's copies are spectators, and whatever the equation names is added to them. Every structure has that same count, which stay whole on the slab but are arranged anew, and its energy is taken against the layer alone, as its own search arranged it, which needn't be the lowest way. What is added can squeeze the spectators into the rest of a small cell, which can cost more than on a wide face at this coverage. Only a metal atom that is added, bare or in a complex, may bond to spectators, and not if one of its ligands is their like. Any other bond to one counts as another species, and so as another step. Whether such a layer would form, or last at a process's temperature, isn't tested here.", "the_layer_alone_in_rev-vdW-DF2": {"copies_by_their_bonds": {"Cl to 1 Co and 1 Si": 6, "Cl to 1 Co": 2, "Cl to 1 Si": 2}}, "known_errors": ["Against 9 binding energies of H, O and small molecules on Ru, Rh and Ir, derived from measurements, the mean absolute error was 0.33 eV (29% of the mean size) in rev-vdW-DF2, 0.49 (43%) in r²SCAN+rVV10, 0.33 (29%) in optB88-vdW and 0.29 (25%) in RPBE. In rev-vdW-DF2, all of them were too strong. RPBE's error is mostly that of NH₃ and two alkanes, which it binds too weakly or not at all. In rev-vdW-DF2, 7 differences between them of over 0.2 eV (0.61 on average) were 25% off, and 100% had the right sign. So rev-vdW-DF2 missed our pass mark (0.2 eV and 25%, with differences under 50% off and 85% right in sign). Trends between faces are barely tested. No measured case had a halogen, a precursor or a large ligand, or was on Mo or a compound.", "In all 26 whole reactions that were checked against tabulated enthalpies (of metal halides, carbonyls and RuO₄), all four methods put the way from the gaseous precursor to the film too far uphill, by a mean 1.6 to 1.9 eV a molecule (47% to 57% of the mean size). Their spread doesn't show this error, and how it's shared among the steps is unknown.", "That check is of clean faces. Among spectators only two values were checked, water's binding among O on Ru and CO's barrier to burning among O on Rh (with 0.44 of a layer, against the measured 0.5), and the mean absolute error was 0.18 eV (20% of the mean size) in rev-vdW-DF2, 0.33 (37%) in r²SCAN+rVV10, 0.18 (21%) in optB88-vdW and 0.27 (30%) in RPBE. These are too few for a pass.", "A lower arrangement may exist. A fragment that is no step's reactant has seldom had such a start.", "Of 161 random states and tops on covered faces, a search twice as long from another seed found one lower by over 0.1 eV for 29 (18%), by 1.12 eV at most, and only a higher one for 25. It found one for 1 of the 2 that had none.", "In 14 random cases with no spin in the narrower cells, VASP's r²SCAN+rVV10 gave the saddles' heights over their two ends within 0.008 eV of this program's on average (1.0% of their mean size), and 0.04 eV at worst."], "search": "The learned potential PET-MAD relaxed 56 starts, and then 32 changes to the lowest. The starts brought the free molecule down onto the layer or into a hole in it, or took its poses from the clean face, so a lower form may lie behind a barrier. Another learned potential relaxed the lowest again. DFT relaxed 4 of the proposed structures.", "reaction": "CoH(PF3)4(g) → CoH(PF3)4*", "its_energy_eV": {"covered": {"rev-vdW-DF2": -0.5, "r²SCAN+rVV10": -0.6, "optB88-vdW": -0.74, "RPBE": 0.34, "range": "1.08 eV, 198% of their mean size (0.24 eV without RPBE)", "signs": "differ, but only by RPBE's"}, "clean": {"rev-vdW-DF2": -0.72, "r²SCAN+rVV10": -0.84, "optB88-vdW": -0.95, "RPBE": 0.58}}, "rise_from_the_clean_face_eV": {"rev-vdW-DF2": 0.21, "r²SCAN+rVV10": 0.24, "optB88-vdW": 0.21, "RPBE": -0.24, "range": "0.48 eV, 213% of their mean size (0.03 eV without RPBE)", "signs": "differ, but only by RPBE's"}, "in_rev-vdW-DF2": {"bonded": "it lies clear of the slab", "bonded_on_the_clean_face": "no bond to the slab", "bonds_to_the_slab_Å": "none, and the nearest contact is 3.64 Å", "own_bonds_Å": {"Co1–P3": 2.06, "F2–P3": 1.58, "P3–F4": 1.58, "P3–F5": 1.58, "Co1–P7": 2.06, "F6–P7": 1.58, "P7–F8": 1.58, "P7–F9": 1.58, "Co1–P11": 2.06, "F10–P11": 1.58, "P11–F12": 1.58, "P11–F13": 1.58, "Co1–P15": 2.07, "F14–P15": 1.57, "P15–F16": 1.57, "P15–F17": 1.57, "Co1–H18": 1.49}, "bader_charge_e": -0.06, "bader_charges_e": {"Co1": -0.0, "F2": -0.79, "P3": 2.39, "F4": -0.8, "F5": -0.79, "F6": -0.79, "P7": 2.39, "F8": -0.79, "F9": -0.8, "F10": -0.81, "P11": 2.37, "F12": -0.79, "F13": -0.8, "F14": -0.79, "P15": 2.4, "F16": -0.79, "F17": -0.79}, "work_function_eV": {"the_layer_alone": 6.02, "with_it": 6.06}, "wavenumbers_cm-1": "7 12 14 21 25 30 33 36 42 48 54 56 66 72 85 176 181 188 206 210 218 219 223 230 323 335 337 342 347 352 355 360 387 393 401 487 492 505 509 619 694 792 802 810 813 817 821 826 835 848 855 860 900 1968", "to_the_nearest_spectators_Å": ["H18–Cl(l) 2.51", "F10–Cl(l) 3.23", "F4–Cl(l) 3.30"], "structure_Å": "Co1 0.00 0.00 5.33; F2 -1.23 2.87 4.87; P3 -1.55 1.35 5.14; F4 -2.57 1.14 3.95; F5 -2.61 1.55 6.30; F6 2.17 2.24 5.02; P7 1.92 0.75 5.47; F8 2.67 0.81 6.86; F9 3.07 0.08 4.62; F10 -0.81 -1.63 2.79; P11 -0.34 -1.76 4.30; F12 -1.46 -2.76 4.80; F13 0.80 -2.82 4.07; F14 -1.65 -1.31 7.67; P15 -0.28 -0.65 7.27; F16 -0.18 0.39 8.45; F17 0.68 -1.75 7.86; H18 0.26 0.52 3.95; Cl(l) 0.42 1.96 1.90; Cl(l) -2.56 -4.22 1.94; Cl(l) -2.66 3.51 1.66"}, "run_times": ["a search for a fragment's layers with the learned potential PET-MAD (152 atoms): 6,152 s on 16 vCPUs (AMD EPYC).", "anneals by molecular dynamics, and relaxations with a learned potential, and not DFT (138 atoms): 116 s on one shared H100.", "relaxations with a learned potential, and not DFT, 2 runs (138 to 156 atoms): 2 to 5 s each on one shared H100.", "rev-vdW-DF2 relaxation of a slab in our DFT code, 8 runs (138 to 156 atoms): 131 to 3,320 s each on 16 vCPUs (AMD EPYC, Intel Xeon).", "rev-vdW-DF2 single point on a slab in our DFT code, with a search for lower electronic states, 4 runs (138 to 156 atoms): 67 to 2,400 s each on 16 vCPUs (AMD EPYC).", "a search for a fragment's poses with the learned potential PET-MAD (146 atoms): 1,573 s on 16 vCPUs (AMD EPYC).", "a search for a fragment's poses among spectators with the learned potential PET-MAD (156 atoms): 2,223 s on 16 vCPUs (Intel Xeon).", "r²SCAN+rVV10 single point on a slab in our DFT code, with a search for lower electronic states, 2 runs (138 to 156 atoms): 334 to 390 s each on 16 vCPUs (AMD EPYC).", "optB88-vdW single point on a slab in our DFT code, with a search for lower electronic states, 2 runs (138 to 156 atoms): 75 to 174 s each on 16 vCPUs (AMD EPYC, Intel Xeon).", "RPBE single point on a slab in our DFT code, with a search for lower electronic states, 2 runs (138 to 156 atoms): 50 to 69 s each on 16 vCPUs (AMD EPYC).", "rev-vdW-DF2 force constants of an adsorbate by finite differences in our DFT code, 3 runs (156 atoms): 1,200 to 1,602 s each on 16 vCPUs (AMD EPYC)."]}